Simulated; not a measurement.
{"formula": "Li3Ta12O31", "space_group": "Pm", "property": "surface energy and work function", "of": {"face": "(1 0 0)", "terminations": ["O, with Ta2O2 at 0.53 Å beneath it as cut", "O, with 2 Ta at 0.47 Å beneath it as cut"]}, "method": {"name": "r²SCAN on a slab", "program": "dft", "known_error": "In our r²SCAN tests, work functions were 0.2 eV too low on average and up to 0.7 (37 faces of 16 crystals), and five elements' mean surface energies within 21% of measurement; compounds' are untested."}, "notes": ["The surface stress is rough: in our test on one face of a metal, it went from 0.8 to 1.9 N/m with the mesh and the thickness.", "The cut breaks 9.2 Ta–O (1.93 to 2.09 Å) bonds per nm², for the two new faces together.", "The slab's two sides differ, so its energy and stress are their means, and any pair of numbers is in the order of the terminations.", "The slab is bare and stoichiometric. A learned potential (PET-OMat) chose its cut and starting positions, from which r²SCAN relaxed it, with its middle held. A reconstruction may have been missed, and no other thickness was tried.", "The values leave out spin–orbit coupling."], "caution": "Some of these results are doubtful; see the notes after them.", "values": {"mean_surface_energy_J_per_m2": 0.91, "work_function_eV": [5.65, 6.49], "mean_tensile_surface_stress_averaged_over_directions_N_per_m": 3.0, "outer_atoms_move_out_from_slab_middle_A": [{"O": 0.1}, {"O": 0.09}]}, "structure": {"cell": {"a": 8.974, "b": 3.874, "c": 16.893, "beta": 90.07}, "sites": [["Li", "1a", 0, 0, 0], ["Li", "1a", 0.0017, 0, 0.2299], ["Li", "1a", 0.3082, 0, 0.5029], ["Ta", "1b", 0.112, 0.5, 0.1146], ["Ta", "1b", 0.2027, 0.5, 0.6176], ["Ta", "1b", 0.3413, 0.5, 0.3054], ["Ta", "1b", 0.3431, 0.5, 0.923], ["Ta", "1b", 0.4766, 0.5, 0.114], ["Ta", "1b", 0.5514, 0.5, 0.4946], ["Ta", "1b", 0.5537, 0.5, 0.7327], ["Ta", "1b", 0.7576, 0.5, 0.2346], ["Ta", "1b", 0.758, 0.5, 0.9953], ["Ta", "1b", 0.8398, 0.5, 0.6141], ["Ta", "1b", 0.9689, 0.5, 0.4246], ["Ta", "1b", 0.9702, 0.5, 0.8072], ["O", "1a", 0.0947, 0, 0.1143], ["O", "1a", 0.2092, 0, 0.608], ["O", "1a", 0.3278, 0, 0.2984], ["O", "1a", 0.3429, 0, 0.9258], ["O", "1a", 0.4712, 0, 0.1133], ["O", "1a", 0.5323, 0, 0.4998], ["O", "1a", 0.7827, 0, 0.2303], ["O", "1a", 0.7823, 0, 0.9997], ["O", "1a", 0.8377, 0, 0.617], ["O", "1a", 0.9776, 0, 0.8023], ["O", "1a", 0.9833, 0, 0.4286], ["O", "1b", 0.0241, 0.5, 0.5416], ["O", "1b", 0.0274, 0.5, 0.6896], ["O", "1b", 0.1527, 0.5, 0.8701], ["O", "1b", 0.1561, 0.5, 0.3647], ["O", "1b", 0.2864, 0.5, 0.0391], ["O", "1b", 0.288, 0.5, 0.1869], ["O", "1b", 0.3352, 0.5, 0.5256], ["O", "1b", 0.353, 0.5, 0.6976], ["O", "1b", 0.4891, 0.5, 0.3865], ["O", "1b", 0.4933, 0.5, 0.8381], ["O", "1b", 0.5423, 0.5, 0.2338], ["O", "1b", 0.5428, 0.5, 0.9943], ["O", "1b", 0.6065, 0.5, 0.6163], ["O", "1b", 0.7055, 0.5, 0.1148], ["O", "1b", 0.7687, 0.5, 0.7346], ["O", "1b", 0.7693, 0.5, 0.4962], ["O", "1b", 0.8216, 0.5, 0.3426], ["O", "1b", 0.8211, 0.5, 0.8874], ["O", "1b", 0.9788, 0.5, 0.0252], ["O", "1b", 0.9794, 0.5, 0.204]], "relaxed_in": "r²SCAN", "starting_structure": "a calculated one from the Alexandria database", "slab": {"atoms": 92, "thickness_A": 17.9, "surface_cell": {"a": 3.87, "b": 16.89, "gamma": 90.0}}}, "ground_state": {"method": "r²SCAN", "program": "dft", "energy_above_hull_meV_per_atom": 61, "magnetic_order": "none"}, "notes_on_the_results": {"notes": ["Relaxing forms new Li–O bonds of 1.89 Å.", "It moves Li atoms by up to 2.6 Å, so the values are of a face that has rearranged, and may no longer end as it was cut.", "The final run, on a finer mesh than the relaxation's, leaves forces of up to 0.11 eV/Å, so the moves are rough."]}, "run_times": {"this_property": ["The learned potential PET-OMat, first guess at the structure, which DFT may not use (46 atoms): 21 s on 4 vCPUs (AMD EPYC).", "The learned potential PET-OMat, screening and relaxations of candidate slabs, 4 runs: from 3.9 min (at most 112 atoms, 1 face) to 14 min (at most 200 atoms, 7 faces) on 16 vCPUs (AMD EPYC), summing to 36 min.", "r²SCAN relaxation in a fixed cell, 4 runs (cell with vacuum): from 70 s (46 atoms, 50 k-points, 7 steps) to 7.2 min (92 atoms, 30 k-points, 7 steps) on 16 vCPUs, summing to 13 min.", "r²SCAN single point, 7 runs: from 69 s (46 atoms, 98 k-points, cell with vacuum) to 4.7 min (92 atoms, 56 k-points, cell with vacuum) on 16 vCPUs, summing to 17 min.", "Together these used 18 vCPU-hours.", "These runs were for 4 cuts of its faces together."]}}